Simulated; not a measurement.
{"material": "amorphous Ge₄₆As₁₈Se₃₆", "nominal_atomic_percent": {"As": 18.0, "Ge": 46.0, "Se": 36.0}, "how_its_cells_were_made": "A learned potential (a NEP) cooled 6 melts of about 100 atoms (starting temperature 1200 K) at 0.7 K/ps, under 0.3 GPa, and another, PET-MAD, annealed them. VASP, in r²SCAN+rVV10 without spin, then relaxed each glass's atoms and volume at 0 K. The melts were cooled under a load, which was chosen to bring six trial glasses near their measured densities. So fast a quench leaves more disorder than a real glass has, and the composition may really crystallise or unmix.", "cell": "Number 3 of 6. One cell's values scatter about the glass's.", "atoms_in_the_cell": {"As": 18, "Ge": 46, "Se": 36}, "structure": {"method": "A learned potential's quench, last relaxed in r²SCAN+rVV10 by our DFT code.", "cubic_cell_side_angstrom": 13.694, "positions_angstrom": {"As": [[3.14, 10.51, 12.26], [5.13, 3.54, 2.29], [10.44, 13.44, 12.03], [7.29, 7.21, 8.23], [2.69, 8.25, 11.42], [5.01, 7.3, 11.26], [7.34, 8.62, 0.24], [2.03, 8.46, 2.1], [10.26, 9.32, 10.35], [6.57, 9.22, 11.64], [12.58, 12.69, 8.82], [0.22, 10.54, 6.17], [8.34, 8.92, 6.81], [12.34, 8.71, 9.09], [11.7, 9.66, 6.88], [4.86, 6.19, 13.51], [13.45, 8.15, 2.94], [7.42, 11.0, 3.74]], "Ge": [[9.61, 1.75, 13.25], [0.65, 2.47, 10.57], [4.99, 0.33, 7.78], [8.54, 12.79, 10.65], [0.0, 7.2, 5.39], [12.2, 3.04, 6.05], [5.51, 6.33, 6.26], [1.61, 0.01, 12.62], [7.32, 2.93, 0.12], [2.58, 10.86, 2.28], [3.79, 1.49, 2.26], [6.48, 12.36, 12.04], [3.33, 11.72, 10.11], [2.55, 7.12, 13.65], [12.04, 0.89, 10.41], [11.09, 3.96, 2.36], [4.3, 11.47, 0.6], [6.24, 9.66, 5.54], [3.21, 0.11, 5.87], [4.81, 2.47, 9.17], [2.93, 2.62, 6.13], [2.98, 3.79, 10.57], [8.75, 10.88, 9.03], [9.61, 0.88, 3.26], [6.43, 2.43, 4.26], [8.62, 5.0, 7.74], [13.24, 10.47, 3.84], [3.82, 0.13, 0.17], [9.22, 7.13, 5.46], [9.42, 9.89, 2.83], [13.12, 7.41, 12.2], [0.54, 13.03, 6.87], [0.75, 11.29, 12.25], [6.47, 10.63, 1.47], [13.64, 10.75, 9.88], [2.01, 3.75, 4.16], [10.39, 13.27, 5.65], [9.69, 5.47, 13.14], [8.25, 7.8, 10.44], [8.22, 1.0, 9.11], [3.43, 8.34, 4.14], [0.71, 5.3, 8.04], [10.66, 11.73, 7.67], [11.2, 10.71, 12.3], [10.59, 4.29, 9.8], [9.34, 10.11, 0.29]], "Se": [[12.68, 0.52, 5.27], [2.06, 10.32, 8.68], [5.73, 7.71, 3.96], [11.03, 11.52, 3.63], [7.38, 1.39, 2.11], [7.28, 0.42, 6.97], [4.92, 3.69, 6.96], [10.78, 5.98, 6.85], [0.62, 12.13, 2.46], [11.2, 1.57, 1.41], [7.92, 5.68, 11.63], [2.14, 0.13, 10.24], [7.62, 5.25, 5.33], [8.05, 12.23, 0.49], [4.25, 4.05, 12.66], [11.02, 3.61, 12.27], [0.65, 5.77, 13.64], [13.1, 4.68, 10.12], [3.47, 10.72, 4.49], [2.78, 5.82, 9.34], [13.51, 4.67, 4.39], [7.03, 2.87, 9.99], [5.45, 0.92, 12.35], [0.46, 2.0, 13.02], [10.51, 1.95, 8.67], [2.42, 7.18, 5.91], [8.72, 4.67, 1.45], [13.28, 9.71, 13.65], [3.43, 5.14, 2.87], [4.97, 0.28, 4.05], [10.05, 3.06, 4.48], [11.02, 7.29, 13.67], [1.07, 2.82, 7.62], [1.54, 1.8, 2.86], [5.43, 11.99, 9.1], [10.13, 7.63, 3.32]]}}, "density": {"method": "The volume that VASP's r²SCAN+rVV10 gave after the learned potential's quench.", "known_error": "It was about 4% under the measured density in 32 chalcogenide glasses and films.", "g_per_cm3": 4.87}, "thermal_conductivity": {"method": "Calculated by the harmonic theory of Allen and Feldman, in r²SCAN+rVV10 without spin, by our plane-wave PAW DFT code. That relaxed the cell's atoms again at its volume, to 0.003 eV/Å, and found its force constants by perturbation theory, at 300 eV and Γ. They were interpolated to 4×4×4 wavevectors. The long-ranged forces of the Born charges are left out in this cell, where the filled and empty levels at that k-point, which may be a defect's, lie within 0.5 eV, and the levels there are smeared by 0.05 eV. A mode's diffusivity sums its couplings to the others by the heat flux, and we gave that sum's delta function a Gaussian's standard deviation of 0.45 meV, which is four spacings of the lower half of the modes. The modes have Bose–Einstein statistics, and the structure is frozen at every temperature. Anharmonicity, the long free paths of sound waves, any electrons' heat and a film's interfaces are left out.", "known_error": "It usually reads low, and it failed its check on changes. For about 35 chalcogenide glasses and films at room temperature, it gave a median of about 0.75 of the measured value, and 0.6 to 1.15 for eight in ten. Most bulk selenides read about 0.7, as did Ge₂Sb₂Te₅, the best-measured film, while one laboratory's films and two Te-rich glasses mostly read high. It followed the changes among bulk Ge–Ga–Se glasses, but among like tellurides it did worse than assuming none. Other temperatures are unchecked, and many such glasses soften or crystallise below 600 K.", "at_300_k_w_per_m_k": 0.219, "along_x_y_and_z_at_300_k_w_per_m_k": [0.232, 0.199, 0.225], "by_temperature_w_per_m_k": {"100 K": 0.193, "150 K": 0.208, "200 K": 0.214, "250 K": 0.217, "300 K": 0.219, "400 K": 0.221, "500 K": 0.222, "600 K": 0.222}}, "run_times": ["r²SCAN+rVV10 relaxation, perturbation theory and Allen–Feldman sums in our DFT code (100 atoms): 1,008 s on 16 vCPUs (AMD EPYC)."]}